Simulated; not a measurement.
{"formula": "PdH2S4O14", "space_group": "P2_1/c", "property": "surface energy and band edges", "of": {"face": "(1 0 1)", "termination": "O (out of SO3), with H at 0.47 Å, SO (out of SO3) at 1.14 Å, half a plane of O at 1.49 Å, half a plane of O at 1.77 Å, O at 1.98 Å, half a plane of O at 2.09 Å, 2 O (out of SO3) at 2.43 Å, S at 2.58 Å, H at 2.86 Å, Pd at 3.00 Å, S at 3.41 Å, SO2 (out of SO3) at 3.52 Å and 2 O at 3.89 Å beneath it as cut"}, "method": {"name": "r²SCAN+rVV10 on a slab, with HSE06 for the band edges that are marked so", "program": "dft", "known_error": "Magnets with a gap are untested, and on ten faces of other crystals ionisation energies were on average 0.8 eV too low in r²SCAN and 0.4 eV off in HSE06, and up to 1.7 and 1.1 too low."}, "notes": ["The slab was started in the crystal's magnetic order, and no other was tried at the face.", "The band edges are the crystal's own, and leave out the face's states in the gap.", "Layers, chains or molecules can stay where the learned potential left them, with forces under the limit, so the outer atoms' moves are unsure.", "The moments are sizes, for each element's outermost atoms, however deep those lie. Each is within a sphere whose radius is about 0.4 of its atom's shortest bond, so a change in that bond at the face changes the value by that alone.", "The cut isn't flat, but goes round some atoms.", "The slab's atoms weren't shaken in DFT, so any distortion that orders the orbitals at the face may have been missed. In our tests with a U on six faces whose ions have a choice of orbitals, shaking lowered two surface energies, by 12 and 23%.", "The slab is bare and stoichiometric. A learned potential (PET-OMat) chose its cut and starting positions, from which r²SCAN+rVV10 relaxed it, with its middle held. A reconstruction may have been missed.", "The remaining notes are on the crystal's structure and ground state.", "Without a U, the gap in r²SCAN+rVV10 of a compound with moments on an open d shell can be several times too narrow.", "r²SCAN+rVV10 can choose the wrong magnetic order, or give one to a crystal that really has none."], "caution": "The crystal's structure or ground state is in some doubt; see the notes after the results.", "values": {"surface_energy_J_per_m2": 0.31, "ionisation_energy_eV": 7.49, "electron_affinity_eV": 5.61, "ionisation_energy_hse06_eV": 8.49, "electron_affinity_hse06_eV": 5.06, "gap_at_face_eV": 1.47, "filled_surface_states_above_valence_top_eV": 0.12, "empty_surface_states_below_conduction_bottom_eV": 0.28, "tensile_surface_stress_averaged_over_directions_N_per_m": 0.1, "outer_atoms_move_out_from_slab_middle_A": {"O": -0.08}, "moment_within_spheres_of_topmost_atoms_μB": {"Pd": 0.0}, "their_moment_within_spheres_in_the_crystal_μB": {"Pd": 1.4}}, "structure": {"cell": {"a": 9.184, "b": 6.803, "c": 9.066, "beta": 116.98}, "sites": [["Pd", "2a", 0, 0, 0], ["H", "4e", 0.4693, 0.2132, 0.5598], ["S", "4e", 0.2035, 0.6818, 0.8843], ["S", "4e", 0.274, 0.1355, 0.6145], ["O", "4e", 0.0686, 0.6873, 0.7188], ["O", "4e", 0.1457, 0.0033, 0.4651], ["O", "4e", 0.1667, 0.2375, 0.1479], ["O", "4e", 0.208, 0.6475, 0.4822], ["O", "4e", 0.3559, 0.2401, 0.0339], ["O", "4e", 0.3595, 0.6226, 0.898], ["O", "4e", 0.3842, 0.0133, 0.7437]], "relaxed_in": "r²SCAN+rVV10", "starting_structure": "a calculated one from the Materials Project", "slab": {"atoms": 210, "thickness_A": 23.8, "surface_cell": {"a": 6.8, "b": 15.56, "gamma": 90.0}}}, "ground_state": {"method": "r²SCAN+rVV10", "program": "dft", "energy_above_hull_meV_per_atom": 0, "magnetic_order": "ferromagnetic", "kind_of_order_is_decided_in_this_method": false}, "notes_on_the_results": {"notes": ["The cut breaks 1.9 Pd–O (2.20 Å) bonds per nm², besides 3.8 H···O (1.57 Å) hydrogen bonds, for the two new faces together.", "The remaining notes are on the crystal's structure and ground state.", "The magnetic order is undecided, since the lowest states are too close to rank with confidence."]}, "run_times": {"this_property": ["The learned potential PET-OMat, first guess at the structure, which DFT may not use (42 atoms): 15 s on 4 vCPUs (Intel Xeon).", "The learned potential PET-OMat, screening and relaxations of candidate slabs, 5 runs: from 10 s (at most 96 atoms) to 18 min (at most 200 atoms, 8 faces) on 16 vCPUs, summing to 39 min.", "r²SCAN+rVV10 relaxation in a fixed cell, 6 runs (6 k-points, spin-polarised, cell with vacuum): from 1.9 min (84 atoms, 10 steps) to 11 min (126 atoms, 17 steps) on 16 vCPUs, summing to 26 min.", "r²SCAN+rVV10 single point, 12 runs (spin-polarised): from 13 s (42 atoms, 3×3×3 k-mesh) to 6.5 min (210 atoms, 6 k-points, cell with vacuum) on 16 vCPUs, summing to 15 min.", "r²SCAN+rVV10 single point with band energies, 4 runs (spin-polarised): from 13 s (42 atoms, 20 k-points, bands at 1 k-point) to 10 min (210 atoms, 6 k-points, bands at 14 k-points, cell with vacuum) on 16 vCPUs, summing to 18 min.", "HSE06 single point with band energies (42 atoms, 20 k-points, bands at 3 k-points, spin-polarised): 61 s on 16 vCPUs (AMD EPYC).", "HSE06 single point, 3 runs (spin-polarised, cell with vacuum): from 2.8 min (84 atoms, 4 k-points) to 5.3 min (126 atoms, 2 k-points) on 16 vCPUs, summing to 12 min.", "Together these used 30 vCPU-hours.", "These runs were for 3 cuts of its faces together."]}}